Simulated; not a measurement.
{"formula": "Ag3PO4", "space_group": "R3c", "property": "large polarons", "method": {"name": "r²SCAN, by Fröhlich's model and Feynman's solution of it, from the band masses, the Born charges and the vibrations at Γ", "program": "dft", "known_error": "In our tests on six simple semiconductors and halides, the electrons' coupling lay within 20% of the value that follows from measurements in five (listed by Devreese, arXiv:cond-mat/0004497) and was half of it in CuCl (whose measured phonon we took from memory), and holes, edges of d or f bands and compounds of Pb, Bi or Po weren't tested."}, "notes": ["Masses are in electron masses, at the polar phonons' energy from each band edge, and α is the Fröhlich coupling. The model leaves out short-range forces, which can trap a carrier whatever its α.", "Here k is in the reciprocal vectors of the cell that is given.", "The remaining notes are on the crystal's structure and ground state.", "r²SCAN puts Cu's and Ag's filled d levels too high, so such a compound's gap is typically 0.8 to 1.5 eV too narrow, and can close."], "caution": "Some of these results are doubtful; see the notes after them.", "values": {"electron_frohlich_coupling": null, "electron_polaron_binding_meV": null, "electron_polaron_mass_m_e": null, "hole_frohlich_coupling": null, "hole_polaron_binding_meV": null, "hole_polaron_mass_m_e": null, "mean_longitudinal_polar_phonon_meV": null}, "structure": {"cell": {"a": 8.51, "c": 10.457}, "sites": [["Ag", "18b", 0.0337, 0.2652, 0], ["P", "6a", 0, 0, 0.2318], ["O", "6a", 0, 0, 0.0815], ["O", "18b", 0.087, 0.1984, 0.2785]], "relaxed_in": "r²SCAN", "starting_structure": "a calculated one from the Alexandria database"}, "ground_state": {"method": "r²SCAN", "program": "dft", "energy_above_hull_meV_per_atom": 10, "magnetic_order": "none"}, "notes_on_the_results": {"notes": ["A polar vibration is so soft that the coupling depends on small errors in the forces. The lowest polar one lies at 28 cm⁻¹, and its kinetic energy is 91% Ag. Adding (2.5 meV)² to the square of each vibration's energy changes the coupling by more than our limit of 8%.", "ε∞ is 4.18 and ε₀ is 15.6, and 1/ε∞ − 1/ε₀, as a mean over directions, is 0.174. The longitudinal polar modes that screen most lie between 5 and 126 meV. One mean stands for them only roughly. Of all this, only ε∞ counts as a value.", "Electrons, at Γ: the conductivity mass is 0.55, and α uses ⟨√m⟩² = 0.55. Summed over the polar modes, α is 3.68, and with a mean phonon of 22 meV the length √(ħ/2mω) is 17.6 Å. The polaron is bound by 86.7 meV, and its mass is 1.3. None of these numbers for the electrons counts as a value, since they rest on that soft vibration.", "Holes, at the zone-boundary point k = (0, 0.5, 1): the conductivity mass is 1.9, and α uses ⟨√m⟩² = 2.0. Summed over the polar modes, α is 7.01, and with a mean phonon of 22 meV the length √(ħ/2mω) is 9.3 Å. The polaron is bound by 181 meV, and its mass is 42. The polaron's binding and mass are unsure, since so strongly coupled a carrier may well trap itself and hop, which a large polaron's model doesn't describe. Another valley at Γ, 0.13 eV further from the gap, is left out. None of these numbers for the holes counts as a value, since they rest on that soft vibration.", "With so narrow a calculated gap, ε∞ and a light band's mass can be far off, and the polarons' values with them.", "The remaining notes are on the crystal's structure and ground state.", "The crystal lies 10 meV per atom above another structure of this formula, one built by analogy with a form of Ag₃VO₄, in space group C2/c."]}, "run_times": {"this_property": ["r²SCAN DFPT Γ-point phonons, permittivity and Born charges with their ground state (16 atoms, 108 k-points, further k-points of its own for the field's response): 1.9 min on 16 vCPUs (AMD EPYC).", "r²SCAN single point with band energies, 2 runs (16 atoms, 108 k-points): 19 s (bands at 56 k-points) and 43 s (bands at 105 k-points) on 16 vCPUs.", "r²SCAN single point with band energies, 2 runs (16 atoms, 108 k-points, bands at 3 k-points): 15 to 17 s each on 4 vCPUs (Intel Xeon).", "Together these used 49 vCPU-minutes."]}}